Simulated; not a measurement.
{"formula": "Mo3Te4", "space_group": "R-3", "property": "shifts of the vibrations at Γ with pressure", "method": {"name": "harmonic modes at Γ, from force constants by perturbation theory in r²SCAN, in cells with 2% less and more volume, with the shape and atoms relaxed", "program": "The DFT code, with our own scripts for the modes and their slopes", "known_error": "In our only test on a metal, Sb, the slope was nearly twice the measured one, while in 14 insulators without moments, half of 62 measured slopes, all under 10 cm⁻¹ per GPa, were met within 0.4."}, "notes": ["A Grüneisen parameter is −d ln ν/d ln V, and a slope is that times the frequency over the bulk modulus, both at zero pressure and 0 K.", "In our tests, two codes' Grüneisen parameters differed by up to 0.15 for lines above 170 cm⁻¹, and mostly by up to 0.4 for those from 90 to 150, and none under 90 was compared. For a line near 90 cm⁻¹ that pressure softens fast, they were −5.9 and −4.4.", "In our tests on 20 non-magnetic metals in r²SCAN, 1.5 times the k-points along each axis changed the highest line's Grüneisen parameter by 3% or less in 18, and by 10 and 14% in the other two.", "The k-points can move a metal's low modes far: in our tests a denser mesh raised one by half in one metal, and made a large imaginary one real in another.", "The values leave out spin–orbit coupling."], "caution": "Some of these results are doubtful; see the notes after them.", "structure": {"cell": {"a": 10.367, "c": 11.922}, "sites": [["Mo", "18f", 0.0132, 0.155, 0.4049], ["Te", "6c", 0, 0, 0.2149], ["Te", "18f", 0.0091, 0.371, 0.2536]], "relaxed_in": "r²SCAN", "starting_structure": "a measured one from the Crystallography Open Database"}, "values": {"highest_mode_slope_cm-1_per_GPa": 2.1, "highest_mode_gruneisen_parameter": 0.29, "least_gruneisen_parameter_of_modes_from_50_cm-1": -0.06, "modes": [{"frequency_cm-1": 59, "symmetry": "Ag", "allowed_in": "Raman", "gruneisen_parameter": 1.0, "slope_cm-1_per_GPa": 1.6, "kinetic_energy_and_motion": "Te 86%"}, {"frequency_cm-1": 64, "symmetry": "Eg", "allowed_in": "Raman", "gruneisen_parameter": 1.2, "slope_cm-1_per_GPa": 2.1, "kinetic_energy_and_motion": "Te 85%"}, {"frequency_cm-1": 87, "symmetry": "Eu", "allowed_in": "infrared", "gruneisen_parameter": 0.5, "slope_cm-1_per_GPa": 1.1, "kinetic_energy_and_motion": "Te 86%"}, {"frequency_cm-1": 91, "symmetry": "Au", "allowed_in": "infrared", "gruneisen_parameter": 1.2, "slope_cm-1_per_GPa": 3.2, "kinetic_energy_and_motion": "Te 92%"}, {"frequency_cm-1": 92, "symmetry": "Eu", "allowed_in": "infrared", "gruneisen_parameter": 1.3, "slope_cm-1_per_GPa": 3.2, "kinetic_energy_and_motion": "Te 94%"}, {"frequency_cm-1": 93, "symmetry": "Eg", "allowed_in": "Raman", "gruneisen_parameter": 0.3, "slope_cm-1_per_GPa": 0.8, "kinetic_energy_and_motion": "Te 99%"}, {"frequency_cm-1": 101, "symmetry": "Ag", "allowed_in": "Raman", "gruneisen_parameter": 1.3, "slope_cm-1_per_GPa": 3.5, "kinetic_energy_and_motion": "Te 91%"}, {"frequency_cm-1": 110, "symmetry": "Eu", "allowed_in": "infrared", "gruneisen_parameter": 1.0, "slope_cm-1_per_GPa": 3.1, "kinetic_energy_and_motion": "Te 80%, Mo 20%"}, {"frequency_cm-1": 116, "symmetry": "Au", "allowed_in": "infrared", "gruneisen_parameter": 1.0, "slope_cm-1_per_GPa": 3.3, "kinetic_energy_and_motion": "Te 86%"}, {"frequency_cm-1": 117, "symmetry": "Eg", "allowed_in": "Raman", "gruneisen_parameter": 0.7, "slope_cm-1_per_GPa": 2.3, "kinetic_energy_and_motion": "Te 95%"}, {"frequency_cm-1": 123, "symmetry": "Ag", "allowed_in": "Raman", "gruneisen_parameter": 0.1, "slope_cm-1_per_GPa": 0.2, "kinetic_energy_and_motion": "Te 86%"}, {"frequency_cm-1": 139, "symmetry": "Eg", "allowed_in": "Raman", "gruneisen_parameter": 0.6, "slope_cm-1_per_GPa": 2.2, "kinetic_energy_and_motion": "Te 90%"}, {"frequency_cm-1": 156, "symmetry": "Au", "allowed_in": "infrared", "gruneisen_parameter": 0.4, "slope_cm-1_per_GPa": 1.6, "kinetic_energy_and_motion": "Te 100%; stretches Mo–Te"}, {"frequency_cm-1": 161, "symmetry": "Ag", "allowed_in": "Raman", "gruneisen_parameter": 0.4, "slope_cm-1_per_GPa": 2.0, "kinetic_energy_and_motion": "Te 96%"}, {"frequency_cm-1": 174, "symmetry": "Ag", "allowed_in": "Raman", "gruneisen_parameter": 0.37, "slope_cm-1_per_GPa": 1.8, "kinetic_energy_and_motion": "Mo 82%, Te 18%; stretches Mo–Te"}, {"frequency_cm-1": 176, "symmetry": "Eu", "allowed_in": "infrared", "gruneisen_parameter": 0.75, "slope_cm-1_per_GPa": 3.6, "kinetic_energy_and_motion": "Mo 57%, Te 43%; stretches Mo–Te"}, {"frequency_cm-1": 183, "symmetry": "Au", "allowed_in": "infrared", "gruneisen_parameter": 0.67, "slope_cm-1_per_GPa": 3.4, "kinetic_energy_and_motion": "Mo 71%, Te 29%; stretches Mo–Te"}, {"frequency_cm-1": 186, "symmetry": "Eg", "allowed_in": "Raman", "gruneisen_parameter": 0.7, "slope_cm-1_per_GPa": 3.6, "kinetic_energy_and_motion": "Mo 93%; stretches Mo–Te"}, {"frequency_cm-1": 195, "symmetry": "Eg", "allowed_in": "Raman", "gruneisen_parameter": -0.06, "slope_cm-1_per_GPa": -0.3, "kinetic_energy_and_motion": "Mo 89%; stretches Mo–Te"}, {"frequency_cm-1": 206, "symmetry": "Eu", "allowed_in": "infrared", "gruneisen_parameter": 0.7, "slope_cm-1_per_GPa": 4.0, "kinetic_energy_and_motion": "Mo 76%, Te 24%; stretches Mo–Te"}, {"frequency_cm-1": 217, "symmetry": "Au", "allowed_in": "infrared", "gruneisen_parameter": 0.45, "slope_cm-1_per_GPa": 2.7, "kinetic_energy_and_motion": "Mo 89%; stretches Mo–Te"}, {"frequency_cm-1": 232, "symmetry": "Eu", "allowed_in": "infrared", "gruneisen_parameter": 0.47, "slope_cm-1_per_GPa": 3.0, "kinetic_energy_and_motion": "Mo 91%; stretches Mo–Te"}, {"frequency_cm-1": 245, "symmetry": "Au", "allowed_in": "infrared", "gruneisen_parameter": 0.59, "slope_cm-1_per_GPa": 4.0, "kinetic_energy_and_motion": "Mo 82%, Te 18%; stretches Mo–Te"}, {"frequency_cm-1": 248, "symmetry": "Ag", "allowed_in": "Raman", "gruneisen_parameter": 0.02, "slope_cm-1_per_GPa": 0.1, "kinetic_energy_and_motion": "Mo 87%; stretches Mo–Te"}, {"frequency_cm-1": 256, "symmetry": "Eg", "allowed_in": "Raman", "gruneisen_parameter": 0.4, "slope_cm-1_per_GPa": 2.8, "kinetic_energy_and_motion": "Mo 88%; stretches Mo–Te"}, {"frequency_cm-1": 262, "symmetry": "Ag", "allowed_in": "Raman", "gruneisen_parameter": 0.29, "slope_cm-1_per_GPa": 2.1, "kinetic_energy_and_motion": "Mo 90%; stretches Mo–Te"}], "bulk_modulus_GPa": 36, "percent_change_of_axes_for_1_percent_of_volume": {"a": 0.32, "c": 0.36}}, "ground_state": {"method": "r²SCAN", "program": "dft", "energy_above_hull_meV_per_atom": 0, "magnetic_order": "none"}, "notes_on_the_results": {"notes": ["If it's really a metal, free electrons largely hide the infrared lines.", "A separate calculation of its harmonic spectrum, by frozen waves, found no imaginary mode at its own wavevectors.", "The remaining notes are on the crystal's structure and ground state.", "Its volume ends 6% larger than in the measured structure from which it began, which is beyond the usual error."]}, "run_times": {"this_property": ["r²SCAN relaxation in a fixed cell, 7 runs (14 atoms, 250 k-points): from 20 s (3 steps) to 47 s (5 steps) on 16 vCPUs (AMD EPYC), summing to 3.3 min.", "r²SCAN DFPT Γ-point phonons with their ground state, 3 runs (14 atoms, 250 k-points): 41 to 45 min each on 16 vCPUs (AMD EPYC), summing to 2.1 h.", "Together these used 35 vCPU-hours."]}}